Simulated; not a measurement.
{"reaction": "TiCp2(OH)2 → TiCp2(OH) + OH", "what": "Loss of OH from bis(cyclopentadienyl)dihydroxotitanium as a radical, in the gas", "ligands": {"Cp": "cyclopentadienyl", "OH": "hydroxo"}, "about": "Each species is calculated as one uncharged molecule in vacuum, in its lowest form found, whatever its form in a real solid, liquid or vapour. Molecules are chosen to fill series, and some have never been made.", "series": ["Loss of OH from MCp2(OH)2 as a radical, in the gas", "Loss of X from TiCp2X2 as a radical, in the gas", "Loss of OH from Ti(OH)2Z2 as a radical, in the gas", "Loss of OH from Ti(OH)ₙCp₄₋ₙ as a radical, in the gas"], "method": {"program": "The DFT code, in Gaussian basis sets, with all electrons and scalar relativity (X2C).", "structures": "Shapes, conformers and spins were searched with the learned potential OrbMol-v2. The lowest few of each spin were then relaxed in PBE0-D3(BJ), which also gave the harmonic vibrations. That used x2c-TZVPPall on C and H, and the energies' basis on other atoms.", "energies": "Single points on those structures, each with a search for lower electronic states, in x2c-TZVPPall (quadruple zeta from K on) with added diffuse functions, and with no counterpoise correction. Open shells are unrestricted, and so is a singlet where that lowers it. Each species has the spin that is lowest in ωB97M-V, which is the main method. ωB97M(2) is a double hybrid. Its second-order term can fail badly for a partly filled d shell, above all in the first row.", "CCSD(T)": "On restricted Hartree–Fock orbitals, in x2c-TZVPPall, plus MP2's change on going to x2c-QZVPPall with added diffuse functions. Hf to Hg instead have cc-pwCVTZ-PP and cc-pwCVQZ-PP, with core potentials. The valence is correlated, with any shells just under it, and the rest is frozen. It isn't extrapolated to a complete basis.", "thermal_terms": "An ideal gas at 1 bar, of rigid rotors with PBE0-D3(BJ)'s unscaled harmonic vibrations. The entropy of modes under about 100 cm⁻¹ is damped by Grimme's formula. Only one conformer counts, so entropies and free energies of floppy molecules are rough. All the methods share these terms, and the spin–orbit shift.", "charges_and_bond_orders": "Intrinsic charges and spin populations come from the DFT code's own form of intrinsic atomic orbitals, and bond orders are Wiberg–Mayer indices in similar orbitals.", "spin_orbit_coupling": "Only degenerate radicals' first-order lowering is counted, from their PBE0 orbitals, or for a free atom from the DFT code's built-in PBE atom."}, "check_against_measurements": "This reaction counts as unchecked, as the check had too few cases like it. On 30 measured transition metals' bond enthalpies (nearly all to F, Cl or methyl, and none of them to Zr or Hf), ωB97M-V is off by a mean of 18 kJ/mol (4.8%), and passes the marks that were set beforehand.", "check_of_the_search": "Of 139 random reactions that were searched again, with 2.5 times the effort and other random starts, 0 of 263 species and 2 of 32 saddles came out over 4 kJ/mol lower. The largest fall in a barrier was 41 kJ/mol (13%). The reaction enthalpies moved by a mean of 0.1 kJ/mol (0.04%). That leaves out 1 whose repeat hadn't ended.", "doubts": ["Some of these results are doubtful; see the notes after them."], "products_less_reactants": {"enthalpy_at_298_K_kJ_per_mol": {"ωB97M-V": 307.7, "PBE0-D3(BJ)": 310.3, "r²SCAN-D4": 341.4, "ωB97M(2)": 338.2, "CCSD(T)": 338.9}, "agreement": "The 5 values agree on its sign. They span 34 kJ/mol, or 11% of ωB97M-V's.", "its_parts_kJ_per_mol": {"ωB97M-V electronic energy": 319.8, "spin–orbit shift": -0.8, "PBE0-D3(BJ) zero-point energy": -16.5, "heating to 298 K": 5.3}, "PBE0-D3(BJ)_entropy_at_298_K_J_per_mol_K": 175, "ωB97M-V_Gibbs_energy_at_1_bar_kJ_per_mol": {"298 K": 256, "500 K": 221, "700 K": 186}, "D3(BJ)_dispersion's_part_of_PBE0's_value_kJ_per_mol": 10.1}, "the_broken_bond_in_PBE0-D3(BJ)": {"ligand": "OH", "distances_Å": {"Ti–O": 1.876}, "bond_order": 0.9, "relaxed_force_constant_N_per_m": 256, "ligand's_intrinsic_charge_e": -0.43, "ligand's_Bader_charge_e": -0.62, "electronic_energy_to_part_the_unrelaxed_fragments_kJ_per_mol": 384, "their_relaxation_afterwards_kJ_per_mol": {"the rest": -60, "the ligand": -1}}, "ceilings_on_the_rate": {"method": "A rough ceiling, as no path was searched: the equilibrium constant, times the rate at which the two products would rejoin if every collision of hard spheres 5 Å across did so, and at most kT/h. A barrier to rejoining, a change of spin or the need to line up makes the real rate lower, perhaps by powers of ten. It's the forward rate alone, in the high-pressure limit, so a small molecule at a reactor's pressure can be far slower, and a surface far faster. The rates aren't checked against measurements, and an error of 10 kJ/mol changes one 8-fold at 300 °C. The methods share their entropies, whose error can be tenfold too, and isn't in the spread.", "200 °C": {"log10_of_the_rate_per_s": {"ωB97M-V": -14.9, "PBE0-D3(BJ)": -15.2, "r²SCAN-D4": -18.6, "ωB97M(2)": -18.2, "CCSD(T)": -18.3}, "spread_across_methods_in_powers_of_ten": 3.7, "in_ωB97M-V": {"set_by": "the products' parting", "ΔH_kJ_per_mol": 308, "log10_of_the_prefactor_of_exp(−ΔH/RT)_per_s": 19.1}}, "300 °C": {"log10_of_the_rate_per_s": {"ωB97M-V": -9.0, "PBE0-D3(BJ)": -9.2, "r²SCAN-D4": -12.1, "ωB97M(2)": -11.8, "CCSD(T)": -11.8}, "spread_across_methods_in_powers_of_ten": 3.1, "in_ωB97M-V": {"set_by": "the products' parting", "ΔH_kJ_per_mol": 307, "log10_of_the_prefactor_of_exp(−ΔH/RT)_per_s": 19.0}}, "400 °C": {"log10_of_the_rate_per_s": {"ωB97M-V": -4.9, "PBE0-D3(BJ)": -5.1, "r²SCAN-D4": -7.5, "ωB97M(2)": -7.3, "CCSD(T)": -7.3}, "spread_across_methods_in_powers_of_ten": 2.6, "in_ωB97M-V": {"set_by": "the products' parting", "ΔH_kJ_per_mol": 306, "log10_of_the_prefactor_of_exp(−ΔH/RT)_per_s": 18.9}}}, "species": [{"species": "TiCp2(OH)2", "name": "bis(cyclopentadienyl)dihydroxotitanium", "formula": "C10H12O2Ti", "spin": "singlet", "starts_relaxed": {"by the learned potential": 32, "by DFT, until clearly higher": 1}, "in_PBE0-D3(BJ)": {"bonds_to_the_centre": [{"ligand": "Cp", "count": 2, "binds": "by 5 of its 5 possible donor atoms", "distances_Å": {"Ti–C": [2.398, 2.402, 2.408, 2.423, 2.438]}, "sum_of_those_bonds'_orders": 1.2, "ligand's_intrinsic_charge_e": -0.27}, {"ligand": "OH", "count": 2, "distances_Å": {"Ti–O": 1.876}, "bond_order": 0.9, "relaxed_force_constant_N_per_m": 256, "ligand's_intrinsic_charge_e": -0.43}], "angles_degrees": {"Cp–Ti–Cp": [131], "Cp–Ti–O": [103, 108], "O–Ti–O": [100]}, "centre's_charge_e": {"intrinsic": 1.39, "Bader": 2.05}, "dipole_moment_D": 1.36, "highest_filled_level_eV": -6.46, "orbital_gap_eV": 5.48, "zero_point_energy_kJ_per_mol": 519.2, "entropy_at_298_K_J_per_mol_K": 448, "strongest_harmonic_infrared_bands_[cm⁻¹,km/mol]": [[361, 107], [410, 89], [634, 141], [724, 233], [826, 242]], "atoms_Å": "Ti 0.000 0.000 0.000; C 0.084 2.119 -1.171; C -0.862 2.245 -0.129; C -0.178 2.128 1.089; C 1.194 1.923 0.803; C 1.349 1.943 -0.591; H -0.125 2.128 -2.230; H -1.928 2.360 -0.245; H -0.621 2.178 2.071; H 1.983 1.782 1.524; H 2.262 1.743 -1.126; C -0.094 -2.278 0.824; C -1.323 -1.690 1.157; C -1.078 -0.636 2.050; C 0.316 -0.596 2.302; C 0.922 -1.606 1.541; H 0.045 -3.083 0.120; H -2.275 -1.932 0.716; H -1.822 0.021 2.471; H 0.824 0.094 2.956; H 1.981 -1.800 1.480; O -1.478 -0.360 -1.099; H -1.566 0.220 -1.855; O 1.387 -0.630 -1.095; H 1.443 -1.583 -1.164"}}, {"species": "TiCp2(OH)", "name": "bis(cyclopentadienyl)(hydroxo)titanium", "formula": "C10H11OTi", "spin": "doublet", "⟨S²⟩_in_ωB97M-V": 0.754, "starts_relaxed": {"by the learned potential": 32, "by DFT, until clearly higher": 2}, "in_PBE0-D3(BJ)": {"bonds_to_the_centre": [{"ligand": "Cp", "count": 2, "binds": "by 5 of its 5 possible donor atoms", "distances_Å": {"Ti–C": [2.362, 2.362, 2.368, 2.389, 2.392]}, "sum_of_those_bonds'_orders": 1.15, "ligand's_intrinsic_charge_e": -0.39}, {"ligand": "OH", "count": 1, "distances_Å": {"Ti–O": 1.87}, "bond_order": 0.9, "relaxed_force_constant_N_per_m": 277, "ligand's_intrinsic_charge_e": -0.45}], "angles_degrees": {"Cp–Ti–Cp": [137], "Cp–Ti–O": [110, 113]}, "centre's_charge_e": {"intrinsic": 1.22, "Bader": 1.72}, "centre's_intrinsic_spin_population": 1.03, "dipole_moment_D": 1.53, "highest_filled_level_eV": -5.23, "orbital_gap_eV": 4.35, "zero_point_energy_kJ_per_mol": 480.2, "entropy_at_298_K_J_per_mol_K": 439, "strongest_harmonic_infrared_bands_[cm⁻¹,km/mol]": [[450, 55], [582, 218], [812, 222], [1043, 52], [3948, 50]], "atoms_Å": "Ti 0.000 0.000 0.000; C 2.104 1.124 0.180; C 1.607 0.957 1.485; C 0.407 1.689 1.600; C 0.178 2.327 0.363; C 1.215 1.965 -0.523; H 2.989 0.662 -0.229; H 2.044 0.342 2.258; H -0.210 1.766 2.482; H -0.659 2.964 0.128; H 1.318 2.284 -1.548; C -2.346 0.460 -0.109; C -2.183 -0.921 0.129; C -1.547 -1.481 -0.995; C -1.296 -0.447 -1.923; C -1.807 0.750 -1.377; H -2.790 1.172 0.570; H -2.479 -1.451 1.021; H -1.223 -2.504 -1.089; H -0.816 -0.555 -2.883; H -1.763 1.723 -1.840; O 0.879 -1.627 0.283; H 1.755 -1.660 0.662"}}, {"species": "OH", "name": "hydroxyl radical", "formula": "HO", "smiles": "[OH]", "spin": "doublet", "⟨S²⟩_in_ωB97M-V": 0.753}], "notes_on_the_results": {"doubts": ["ωB97M-V's reaction energy is 31 kJ/mol below CCSD(T)'s 351 (both electronic), so the main value is unsure."]}, "run_times": ["search over shapes, conformers and spins, with the learned potential OrbMol-v2, 3 runs (2 to 25 atoms): 14 to 278 s each on 4 vCPUs (AMD EPYC, Intel Xeon).", "PBE0-D3(BJ) relaxations and vibrations, in the DFT code (25 atoms): 305 s on 16 vCPUs (AMD EPYC).", "single points in four functionals, with PBE0's charges and bond orders, in the DFT code (25 atoms): 183 s on 16 vCPUs (AMD EPYC).", "PBE0-D3(BJ) relaxations and vibrations, in the DFT code (23 atoms): 759 s on 8 vCPUs (AMD EPYC).", "single points in four functionals, with PBE0's charges and bond orders, in the DFT code (23 atoms): 456 s on 8 vCPUs (AMD EPYC).", "PBE0-D3(BJ) relaxations and vibrations, in the DFT code (2 atoms): 5 s on 4 vCPUs (AMD EPYC).", "single points in four functionals, with PBE0's charges and bond orders, in the DFT code (2 atoms): 8 s on 4 vCPUs (AMD EPYC).", "CCSD(T) in a triple-zeta basis, and MP2 in a quadruple-zeta one, in the DFT code, 2 runs (23 to 25 atoms): 55 to 151 s each on one H200.", "CCSD(T) in a triple-zeta basis, and MP2 in a quadruple-zeta one, in the DFT code (2 atoms): 3 s on 4 vCPUs (AMD EPYC).", "PBE0-D3(BJ) single points of the two unrelaxed fragments, in the DFT code (23 atoms): 26 s on 8 vCPUs (AMD EPYC)."]}